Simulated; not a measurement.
{"formula": "CoPd3As2", "space_group": "Ibam", "property": "Bader charges", "method": {"name": "r²SCAN, with Bader's analysis of the density", "program": "our DFT code", "known_error": "In our tests on over 100 crystals, our DFT code's and VASP's mean charges of an element differed by 0.01 e in the median, and by about 0.3 e at most, in perchlorates, where our DFT code's match a calculation with all the electrons."}, "notes": ["Sites are numbered by element in the order of the structure's list, and are given only where an element's atoms differ by 0.05 e or more.", "A Bader charge is not an oxidation state: in a salt it's usually smaller, and in an alloy it also counts how the atoms share the space.", "Our own script averages the atoms' charges, and gives any maximum of the density on a bond between two like atoms of a non-metal or metalloid to those atoms.", "Electrons between the atoms, as in an electride, count as an atom's unless the density has a maximum there.", "The remaining notes are on the crystal's structure and ground state.", "r²SCAN puts the magnetic metals Cr, Fe and Co too low in energy beside many of their compounds, so one that has been made can seem unstable, most of all where that element is among its competing phases."], "caution": "The crystal's structure or ground state is in some doubt; see the notes after the results.", "structure": {"cell": {"a": 5.595, "b": 12.042, "c": 5.361}, "sites": [["Co", "4a", 0, 0, 0.25], ["Pd", "4b", 0.5, 0, 0.25], ["Pd", "8j", 0.2313, 0.1807, 0], ["As", "8j", 0.2156, 0.8799, 0]], "relaxed_in": "r²SCAN", "starting_structure": "a calculated one from the Alexandria database"}, "values": {"mean_charges_e": {"Co": 0.17, "Pd": -0.05, "As": -0.01}, "charges_of_unlike_sites_e": {"Pd1": -0.12, "Pd2": -0.01}, "mean_basin_volumes_Å3": {"Co": 10.4, "Pd": 16.4, "As": 15.3}}, "ground_state": {"method": "r²SCAN", "program": "our DFT code", "energy_above_hull_meV_per_atom": 39, "magnetic_order": "antiferromagnetic", "kind_of_order_is_decided_in_this_method": false}, "notes_on_the_results": {"notes": ["The remaining notes are on the crystal's structure and ground state.", "The magnetic order is undecided, since the lowest states are too close to rank with confidence. DFT often gives a metal weak moments that the real one lacks, so this one's may not be real."]}, "run_times": {"this_property": ["Our DFT code, r²SCAN single point with Bader charges (24 atoms, 240 k-points, spin-polarised): 2.8 min on 16 vCPUs (Intel Xeon)."]}}